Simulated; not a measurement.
{"formula": "Ba2AlTe4", "space_group": "P2_1/m", "property": "Seebeck coefficient against doping and temperature", "of": {"carriers": "holes"}, "method": {"name": "Boltzmann equation at a constant relaxation time, on HSE06's bands with spin–orbit coupling, as our own script fitted them to its levels and r²SCAN's", "program": "The DFT code and BoltzTraP2 26.3.1", "known_error": "In our tests on five undoped semimetals at 300 K, it had the wrong sign in two, and missed the measured coefficients by 8 to 79 μV/K, while it gave another, Fe₂VAl, a false gap of about 1 eV. In later tests with the DFT code on ScAs and WSi₂, whose bands overlap by over 1 eV, it had the right signs, and missed their small coefficients by up to 7 μV/K. Our only test on a doped crystal whose bands overlap by over 0.1 eV in r²SCAN was Cu₃SbSe₄, which is really a semiconductor, and there it missed measured coefficients by up to 370 μV/K. Our checks add no k-points between the lines that a note describes, so a value can occasionally be off by several times what they show, above all where many bands cross near an edge, as in a supercell."}, "notes": ["Each mass is that of one parabolic band with as many holes and the same conductivity or Seebeck coefficient. Those are of the holes alone, and count the undoped crystal's own among them. The Seebeck mass is null where no such band was found.", "While one sign of carrier conducts, the coefficient depends on how the relaxation time changes with energy, and not on its length. The second set of values has scattering in proportion to the density of states, which in doped crystals missed measurements by more, nearly always falling short, and sometimes had the wrong sign. Among undoped semimetals it had the measured sign in CoSi, NbP, NbAs, TaAs and ScAs, but on r²SCAN's bands not in Fe₂VAl.", "Doping only moves the Fermi level in the static crystal's bands, which is crude at 10²¹ per cm³. Phonon drag and polarons are left out, and whether the crystal can be so doped or so heated isn't calculated."], "caution": "Some of these results are doubtful; see the notes after them.", "values": {"net_doping_per_cm3": [1e+18, 1e+19, 1e+20, 1e+21], "seebeck_coefficient_microvolt_per_K": {"300 K": [null, null, null, 3], "600 K": [0, 0, 0, 4], "900 K": [1, 1, 1, 3]}, "seebeck_coefficient_with_scattering_by_density_of_states_microvolt_per_K": {"300 K": [0, 0, 0, -35], "600 K": [0, 0, 0, -60], "900 K": [-2, -2, -4, -64]}, "seebeck_coefficient_by_axis_microvolt_per_K": {"best conducting": {"300 K": [null, null, null, null], "600 K": [0, 0, 0, 3], "900 K": [1, 1, 1, 2]}, "second": {"300 K": [null, null, null, null], "600 K": [null, null, null, null], "900 K": [null, null, null, null]}, "third": {"300 K": [null, null, null, null], "600 K": [null, null, null, null], "900 K": [null, null, null, null]}}, "conductivity_over_relaxation_time_1e18_per_ohm_m_s": {"300 K": [200, 200, 200, null], "600 K": [200, 200, 200, 200], "900 K": [200, 200, 200, 200]}, "conductivity_over_relaxation_time_by_axis_1e18_per_ohm_m_s": {"best conducting": {"300 K": [590, 590, 590, null], "600 K": [590, 590, 590, 610], "900 K": [590, 590, 590, 610]}, "second": {"300 K": [null, null, null, null], "600 K": [null, null, null, null], "900 K": [null, null, null, null]}, "third": {"300 K": [null, null, null, null], "600 K": [null, null, null, null], "900 K": [null, null, null, null]}}, "undoped_seebeck_coefficient_microvolt_per_K": {"300 K": null, "600 K": 0, "900 K": 1}, "undoped_seebeck_coefficient_with_scattering_by_density_of_states_microvolt_per_K": {"300 K": 0, "600 K": 0, "900 K": -2}, "undoped_seebeck_coefficient_by_axis_microvolt_per_K": {"best conducting": {"300 K": null, "600 K": 0, "900 K": 1}, "second": {"300 K": null, "600 K": null, "900 K": null}, "third": {"300 K": null, "600 K": null, "900 K": null}}, "undoped_conductivity_over_relaxation_time_1e18_per_ohm_m_s": {"300 K": 200, "600 K": 200, "900 K": 200}, "undoped_conductivity_over_relaxation_time_by_axis_1e18_per_ohm_m_s": {"best conducting": {"300 K": 590, "600 K": 590, "900 K": 590}, "second": {"300 K": null, "600 K": null, "900 K": null}, "third": {"300 K": null, "600 K": null, "900 K": null}}, "undoped_carriers_of_each_sign_per_cm3": {"300 K": 1.8e+21, "600 K": 1.8e+21, "900 K": 1.8e+21}, "fermi_level_below_the_valence_band_top_eV": {"300 K": [1.48, 1.49, 1.54, 1.93], "600 K": [1.48, 1.49, 1.54, 1.92], "900 K": [1.48, 1.49, 1.54, 1.9]}, "conductivity_mass_in_electron_masses": {"300 K": [null, 0.53, null, null], "600 K": [0.53, 0.53, 0.54, 0.64], "900 K": [0.53, 0.53, 0.54, 0.65]}, "seebeck_mass_in_electron_masses": {"300 K": [null, null, null, null], "600 K": [null, null, null, 0.31], "900 K": [null, null, null, 0.23]}, "highest_power_factor_over_relaxation_time_1e10_W_per_m_K2_s": {"300 K": null, "600 K": null, "900 K": 0.18}, "doping_at_that_power_factor_per_cm3": {"300 K": null, "600 K": null, "900 K": 9e+20}, "seebeck_coefficient_at_that_power_factor_microvolt_per_K": {"300 K": null, "600 K": null, "900 K": 3}, "overlap_of_these_bands_eV": 2.79}, "structure": {"cell": {"a": 8.034, "b": 6.759, "c": 9.853, "beta": 107.74}, "sites": [["Ba", "2e", 0.219, 0.25, 0.4274], ["Ba", "2e", 0.2627, 0.25, 0.9439], ["Al", "2e", 0.7522, 0.25, 0.8092], ["Te", "2e", 0.8994, 0.25, 0.0804], ["Te", "2e", 0.9233, 0.25, 0.6253], ["Te", "4f", 0.4914, 0.5085, 0.7346]], "relaxed_in": "r²SCAN+rVV10", "starting_structure": "a calculated one from the Alexandria database"}, "ground_state": {"method": "r²SCAN+rVV10", "program": "dft", "energy_above_hull_meV_per_atom": 17, "magnetic_order": "none"}, "notes_on_the_results": {"notes": ["The bands are r²SCAN's, corrected by a fit to HSE06's own levels at 47 k-points. Near the edges the fit misses a point that is left out of it by about 12 meV, on average.", "The bands have an overlap of 2.79 eV, against an overlap of 2.42 eV in r²SCAN with spin–orbit coupling. A narrow gap or an overlap can change much with the method, and these results with it. HSE06 was made self-consistent on a thin k-mesh, which can widen a narrow gap by about 0.05 eV.", "Within 0.3 eV of their top, the valence bands have maxima at the zone-boundary point k = (0, 0, 0.5) (one valley). Here k is in the reciprocal axes of the conventional cell. Valleys with a barrier of under 15 meV between them count as one. Where two bands cross, the interpolation can make the crossing look like a valley.", "The sums count the calculated bands' states within 1.2 eV of the band edges, with BoltzTraP2's limit on the Fermi function's argument (fd._FD_XMAX) set to 60. For the second set, our script finds the mean squared velocity at each energy in bins of 0.005 meV, on up to eight randomly shifted k-meshes.", "BoltzTraP2 interpolated the bands from 2,424 k-points that symmetry leaves distinct, and misses further points in and around the overlap by about 1 meV. The crystal's lattice planes lie up to 9.4 Å apart, so each k-point near a band edge was put on a line of 16 across the zone, at right angles to those planes. As a check, the sums were repeated with lines of half as many, and with a Fourier series that is smoother from one line to the next, and on a coarser mesh of the interpolated bands, each time with other random shifts. That changes the given tables of Seebeck coefficients and conductivities by 5% or less, with a coefficient's size taken as at least 86 μV/K and at most 500. Any that it changes by over 5%, or doesn't give, is null, as is an axis's coefficient wherever its conductivity is. So is any mass or power factor that rests on one, or itself changes by over 10%, or whose best doping isn't settled. The values along an axis are null wherever it conducts under 2% as well as the best, since the fit's errors of a few meV can exceed the bands' own dispersion along it.", "If the real crystal has a gap, even HSE06 may leave it too narrow or closed, since the structure was relaxed without one, which can move the bonds that set it.", "The undoped crystal's own electrons and holes change the coefficient by 10 μV/K or more up to 10²⁰ per cm³ at 300 K, up to 10²⁰ at 600 K and up to 10²⁰ at 900 K, and the second set's often at heavier doping and lower temperature too. Those values hang on the overlap, and on giving electrons and holes the same relaxation time.", "The undoped values hang on the overlap, and the coefficient above all on the assumption that electrons and holes have the same relaxation time. At 900 K the two sets disagree even in its sign, so the bands alone don't settle it.", "The values without an axis are for grains of all orientations side by side. In so low a symmetry the axes are the conductivity's principal ones, which are found anew at each doping and temperature. It can conduct under 5% as well along the second and along the third as it does at best, so the coefficient there is of little use, and a few carriers of the other sign can set it.", "The highest power factor is sought among the dopings of 10¹⁷ to 10²¹ per cm³ that give the coefficient the carriers' own sign, and leave the Fermi level within 0.5 eV of the overlap. At 900 K its coefficient is under 100 μV/K in size, so the carriers' own conduction of heat would leave a poor thermoelectric."]}, "run_times": {"this_property": ["r²SCAN single point (14 atoms, 24 k-points): 13 s on 4 vCPUs (AMD EPYC).", "r²SCAN single point (14 atoms, 180 k-points): 20 s on 16 vCPUs (AMD EPYC).", "r²SCAN single point with band energies (14 atoms, 100 k-points, bands at 162 k-points): 25 s on 16 vCPUs (AMD EPYC).", "r²SCAN+SOC single point with band energies, 16 runs (14 atoms, 96 k-points): from 28 s (bands at 5 k-points) to 2.5 min (bands at 65 k-points) on 16 vCPUs, summing to 23 min.", "Gaussian-process model of a hybrid's correction to the bands, 4 runs: 1 s each on 4 vCPUs (AMD EPYC), summing to 4 s.", "HSE06+SOC single point with band energies, 4 runs (14 atoms, 8 k-points, light settings): from 3.0 min to 3.7 min (both of those: bands at 12 k-points) on 32 vCPUs (Intel Xeon), summing to 14 min.", "r²SCAN+SOC single point with band energies, 20 runs (14 atoms, 96 k-points): from 1.8 min (bands at 86 k-points) to 9.4 min (bands at 85 k-points) on 16 vCPUs (Intel Xeon), summing to 1.7 h.", "BoltzTraP2, band interpolation and Boltzmann transport, 4 runs (14 atoms, 19 bands): from 47 s to 1.9 min (both of those: 2,424 irreducible k-points) on 4 vCPUs (AMD EPYC), summing to 4.6 min.", "BoltzTraP2, band interpolation and search for valleys (14 atoms, 19 bands, 718 irreducible k-points): 17 s on 4 vCPUs (AMD EPYC).", "Together these used 41 vCPU-hours."]}}